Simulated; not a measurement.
{"formula": "Mn3Fe2V(PO4)6", "space_group": "P1", "property": "band gap", "method": {"name": "HSE06, without phonons or spin–orbit coupling", "program": "dft", "known_error": "In our tests on 44 magnetic insulators of 3d metals, HSE06 missed the measured gap, mostly an edge of absorption, by 0.7 eV on average, and was usually too wide."}, "notes": ["The least direct gap is taken within one spin.", "HSE06 can hold up moments and open a false gap in a compound that is really a metal, as many with one d electron or a mixed valence are.", "Coordinates of k are in the reciprocal axes of the conventional cell.", "The remaining notes are on the crystal's structure and ground state.", "r²SCAN+U can choose the wrong magnetic order, or give one to a crystal that really has none.", "With a U, an order of the d orbitals can distort a crystal far more than it really does."], "caution": "The crystal's structure or ground state is in some doubt; see the notes after the results.", "values": {"band_gap_eV": 1.25, "gap_type": "between opposite spins", "valence_top_at": "Γ", "conduction_bottom_at": "zone-boundary point k = (0, 0, 0.5)", "least_direct_gap_eV": 2.27, "least_direct_gap_at": "zone-boundary point k = (0, 0, 0.5)", "sizes_of_the_largest_moments_within_atomic_spheres_μB": {"Fe": 3.48, "Mn": 3.31, "V": 0.8}}, "structure": {"cell": {"a": 8.234, "b": 8.437, "c": 8.532, "alpha": 60.41, "beta": 61.29, "gamma": 89.98}, "sites": [["Mn", "1a", 0, 0, 0], ["Mn", "1a", 0.1443, 0.7119, 0.577], ["Mn", "1a", 0.5019, 0.5026, 0.992], ["Fe", "1a", 0.07, 0.3578, 0.2836], ["Fe", "1a", 0.5725, 0.8572, 0.2841], ["V", "1a", 0.6417, 0.2176, 0.57], ["P", "1a", 0.3064, 0.3906, 0.5068], ["P", "1a", 0.3195, 0.8162, 0.7887], ["P", "1a", 0.3341, 0.1141, 0.0629], ["P", "1a", 0.8235, 0.3129, 0.0801], ["P", "1a", 0.8237, 0.8981, 0.7845], ["P", "1a", 0.8257, 0.6145, 0.4844], ["O", "1a", 0.0054, 0.4682, 0.8784], ["O", "1a", 0.0088, 0.8682, 0.6528], ["O", "1a", 0.0135, 0.6698, 0.4633], ["O", "1a", 0.1331, 0.8548, 0.9078], ["O", "1a", 0.1363, 0.2327, 0.733], ["O", "1a", 0.1413, 0.0365, 0.1016], ["O", "1a", 0.2707, 0.401, 0.3433], ["O", "1a", 0.3047, 0.6212, 0.9662], ["O", "1a", 0.3089, 0.2797, 0.0953], ["O", "1a", 0.3341, 0.5872, 0.4774], ["O", "1a", 0.3389, 0.8045, 0.6057], ["O", "1a", 0.3736, 0.96, 0.222], ["O", "1a", 0.5016, 0.3526, 0.4654], ["O", "1a", 0.5021, 0.9747, 0.6758], ["O", "1a", 0.5073, 0.1894, 0.8343], ["O", "1a", 0.6341, 0.3459, 0.103], ["O", "1a", 0.6397, 0.7355, 0.9145], ["O", "1a", 0.642, 0.5691, 0.6854], ["O", "1a", 0.8103, 0.1145, 0.1073], ["O", "1a", 0.8143, 0.7779, 0.2942], ["O", "1a", 0.8137, 0.9221, 0.9586], ["O", "1a", 0.8282, 0.0949, 0.617], ["O", "1a", 0.8304, 0.2831, 0.2725], ["O", "1a", 0.8357, 0.4454, 0.4556]], "relaxed_in": "r²SCAN+U (U = 1.7 eV on Mn, 2.5 eV on Fe and 1 eV on V)", "starting_structure": "a calculated one from the Materials Project"}, "ground_state": {"method": "r²SCAN+U", "program": "dft", "energy_above_hull_meV_per_atom": 68, "band_gap_eV": 0.59, "magnetic_order": "ferromagnetic", "kind_of_order_is_decided_in_this_method": false}, "notes_on_the_results": {"notes": ["The valence top is in the minority spin, and the conduction bottom in the other.", "The remaining notes are on the crystal's structure and ground state.", "The crystal's relaxation began in space group R3 with 36 atoms in the primitive cell, and didn't keep that symmetry.", "The magnetic order is undecided, since the lowest states are too close to rank with confidence.", "The gap depends on the order: in r²SCAN+U and on the same k-points, another state, with opposed spins and no net moment, has a gap that is 0.17 eV wider."]}, "run_times": {"this_property": ["HSE06 single point with band energies (36 atoms, 3×3×3 k-mesh, bands at 9 k-points, spin-polarised): 2.5 min on 32 vCPUs (AMD EPYC)."]}}